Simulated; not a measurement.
{"material": "W(110) on NbB(010) (CrB structure)", "family": "metal films on borides", "design": {"metal": "W(110)", "substrate": "NbB(010)"}, "interface": "W(110) on NbB(010) (CrB structure)", "metal_structure": "bcc", "model": "A clean film on a clean face, at 0 K. It is strained to a common cell with at least six of its atoms to a layer, and never to a smaller one or a multiple of that, even where the two lattices match, so it usually meets the face at many different sites. The work of adhesion is the work to part them, or twice the metal's surface energy if that is less. The contact angle follows from it by the Young–Dupré equation.", "method": "r²SCAN+rVV10 with PAW at 450 eV, in the DFT code. The learned potential PET-MAD searched for the face's reconstruction and the film's placing, and DFT relaxed the lowest that it found, with the ceramic's lower half held and the film's outer layers rigid. There is no dipole correction. Each material's crystal and surface energy, and an insulator's band edges, were calculated once beforehand, and aren't among this design's timed runs.", "check_against_measurements": {"summary": "The work of adhesion was compared with published wetting, mostly read at second hand (Samsonov 1973, Passerone 2006 and 2007, and others). Nearly all is of liquid drops, whose works were divided by 0.78, the median ratio of the liquids' measured tensions to the calculated surface energies. On 18 pairs, changes were 1.21 J/m² off, against 1.36 for predicting none. All 18 were calculated to wet fully, though 13 were measured at over 90°, perhaps on oxidised faces. Each value is then twice the metal's surface energy, whatever the substrate. With one disputed pair, Cu on TiB₂, the method is no better than predicting no change. The height is unchecked. Those pairs are all on TiB₂, ZrB₂ and HfB₂, so the other borides are unchecked, as are films of Sb, Bi and compounds.", "properties": {"work of adhesion": {"bar": "missed, with an error in a change of 1.21 J/m² where at most 0.45 was allowed, and 55% of signs right where 80% were needed", "least_change_taken_as_resolved": "1.3 J/m²"}}}, "work_of_adhesion_J_per_m2": 5.18, "work_to_part_J_per_m2": 5.18, "work_to_part_before_sides_relax_J_per_m2": 5.65, "work_to_part_by_PET_MAD_J_per_m2": 4.65, "given_back_as_sides_relax_J_per_m2": {"film": 0.37, "ceramic": 0.09}, "contact_angle_degrees": 71, "metal_surface_energy_J_per_m2": 3.91, "ceramic_surface_energy_mean_of_both_faces_J_per_m2": 3.72, "first_layer_above_highest_ceramic_atom_angstrom": 2.29, "first_layer_to_nearest_ceramic_atom": {"W–Nb": {"least_angstrom": 2.56, "mean_angstrom": 2.75, "film_atoms": 6, "film_atoms_near_the_least": 5, "near_means_within_angstrom": 0.35}, "W–B": {"least_angstrom": 2.95, "mean_angstrom": 3.43, "film_atoms": 6, "film_atoms_near_the_least": 3, "near_means_within_angstrom": 0.35}}, "in_the_top_angstrom_of_a_cell_of_the_bare_face": "1 Nb and 1 B", "area_angstrom2": 41.7, "film_principal_strains": [0.0273, -0.0435], "angle_as_laid_between_film_shortest_in_plane_bond_and_face_shortest_repeat_degrees": 11.8, "k_mesh": [6, 3, 1], "crystals": ["NbB is indexed in Cmcm, with a = 3.293 Å, b = 8.729 Å, c = 3.163 Å, as DFT relaxed it. It started from the Crystallography Open Database's entry 1511254, which PET-MAD relaxed first."], "structure_relaxed_by_PET_MAD": {"cell_angstrom": [[-3.293, 3.163, 0.0], [-6.586, -6.326, 0.0], [0.0, 0.0, 27.039]], "elements": ["Nb", "Nb", "Nb", "Nb", "B", "B", "B", "B", "B", "B", "B", "B", "Nb", "Nb", "Nb", "Nb", "Nb", "Nb", "Nb", "Nb", "B", "B", "B", "B", "B", "B", "B", "B", "Nb", "Nb", "Nb", "Nb", "W", "W", "W", "W", "W", "W", "W", "W", "W", "W", "W", "W", "W", "W", "W", "W", "W", "W", "W", "W", "W", "W", "W", "W"], "positions_angstrom": [[-3.293, -0.792, 5.5], [-6.586, -0.792, 5.5], [-6.586, -3.955, 5.5], [-3.293, 2.371, 5.5], [-4.94, -2.373, 6.255], [-8.233, -2.373, 6.255], [-1.647, 0.79, 6.255], [-4.94, 0.79, 6.255], [-4.939, -0.791, 7.205], [-4.939, -3.954, 7.205], [-8.232, -3.954, 7.205], [-1.646, -0.791, 7.205], [-3.293, -2.372, 7.985], [-6.586, -2.372, 7.985], [-6.586, -5.535, 7.985], [-3.293, 0.791, 7.985], [-4.94, -0.796, 9.821], [-4.941, -3.962, 9.838], [-8.229, -3.942, 9.838], [-1.644, -0.781, 9.82], [-3.286, -2.377, 10.59], [-6.584, -2.377, 10.636], [-6.586, -5.528, 10.635], [-3.297, 0.798, 10.589], [-3.292, -0.79, 11.556], [-6.585, -0.8, 11.552], [-6.585, -3.953, 11.557], [-3.292, 2.381, 11.551], [-4.882, -2.328, 12.384], [-8.23, -2.372, 12.485], [-1.699, 0.748, 12.386], [-4.936, 0.792, 12.368], [-0.502, -1.266, 14.648], [-3.293, -0.794, 14.544], [-2.791, -3.486, 14.642], [-5.538, -2.964, 14.869], [-4.939, -5.539, 15.072], [-1.048, 1.376, 14.872], [0.511, -0.302, 17.108], [-2.221, 0.234, 16.986], [-1.649, -2.378, 16.915], [-4.37, -1.826, 16.986], [-3.809, -4.453, 17.109], [-6.588, -3.959, 17.14], [-0.554, -1.324, 19.304], [-3.298, -0.796, 19.304], [-2.749, -3.432, 19.304], [-5.493, -2.905, 19.304], [-4.944, -5.541, 19.304], [-1.103, 1.312, 19.304], [0.544, -0.269, 21.539], [-2.2, 0.258, 21.539], [-1.651, -2.378, 21.539], [-4.396, -1.851, 21.539], [-3.847, -4.487, 21.539], [-6.591, -3.96, 21.539]]}, "structure_relaxed_by_DFT": {"cell_angstrom": [[-3.293, 3.163, 0.0], [-6.586, -6.326, 0.0], [0.0, 0.0, 27.039]], "elements": ["Nb", "Nb", "Nb", "Nb", "B", "B", "B", "B", "B", "B", "B", "B", "Nb", "Nb", "Nb", "Nb", "Nb", "Nb", "Nb", "Nb", "B", "B", "B", "B", "B", "B", "B", "B", "Nb", "Nb", "Nb", "Nb", "W", "W", "W", "W", "W", "W", "W", "W", "W", "W", "W", "W", "W", "W", "W", "W", "W", "W", "W", "W", "W", "W", "W", "W"], "positions_angstrom": [[-3.293, -0.792, 5.5], [-6.586, -0.792, 5.5], [-6.586, -3.955, 5.5], [-3.293, 2.371, 5.5], [-4.94, -2.373, 6.255], [-8.233, -2.373, 6.255], [-1.647, 0.79, 6.255], [-4.94, 0.79, 6.255], [-4.939, -0.791, 7.205], [-4.939, -3.954, 7.205], [-8.232, -3.954, 7.205], [-1.646, -0.791, 7.205], [-3.293, -2.372, 7.985], [-6.586, -2.372, 7.985], [-6.586, -5.535, 7.985], [-3.293, 0.791, 7.985], [-4.941, -0.798, 9.85], [-4.944, -3.962, 9.862], [-8.23, -3.947, 9.862], [-1.648, -0.785, 9.851], [-3.289, -2.379, 10.599], [-6.583, -2.375, 10.638], [-6.592, -5.533, 10.639], [-3.3, 0.796, 10.599], [-3.295, -0.792, 11.58], [-6.591, -0.794, 11.571], [-6.588, -3.954, 11.552], [-3.291, 2.374, 11.57], [-4.892, -2.33, 12.385], [-8.234, -2.371, 12.462], [-1.698, 0.746, 12.386], [-4.942, 0.79, 12.359], [-0.503, -1.269, 14.634], [-3.298, -0.796, 14.529], [-2.8, -3.487, 14.631], [-5.547, -2.966, 14.86], [-4.945, -5.542, 15.024], [-1.049, 1.372, 14.862], [0.516, -0.294, 17.056], [-2.214, 0.24, 16.949], [-1.652, -2.378, 16.884], [-4.383, -1.834, 16.947], [-3.819, -4.463, 17.055], [-6.591, -3.96, 17.087], [-0.553, -1.324, 19.256], [-3.298, -0.797, 19.256], [-2.749, -3.433, 19.256], [-5.493, -2.906, 19.256], [-4.944, -5.541, 19.256], [-1.102, 1.312, 19.256], [0.544, -0.27, 21.491], [-2.2, 0.258, 21.491], [-1.651, -2.378, 21.491], [-4.395, -1.851, 21.491], [-3.846, -4.487, 21.491], [-6.591, -3.96, 21.491]]}, "run_times": ["search of a film's placings with PET-MAD (56 atoms): 44 s on 16 vCPUs (AMD EPYC).", "r²SCAN+rVV10 relaxation of a slab, 5 runs (24 to 56 atoms): 18 to 120 s each on 16 vCPUs (AMD EPYC)."]}